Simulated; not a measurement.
{"formula": "InBO3", "space_group": "R-3c", "property": "point defect", "of": {"defect": "O vacancy"}, "method": {"name": "DD-RSH-CAM supercell at one k-point, with the atoms held where r²SCAN left them after a search in PBEsol, and corrected for its size", "program": "VASP 6.6.1, with our DFT code for the band gap and the permittivities, and pydefect 0.10.1 for the correction", "known_error": "Seven anion vacancies' levels were 0.2 eV from measured ones on average."}, "notes": ["Charges from +2 to −2 were calculated, in a supercell of 80 atoms whose images lie 9.7 Å apart. There, at one mean-value k-point, away from Γ, VASP relaxed nine defect structures with PBEsol, and then, with r²SCAN, the best at each charge that the defect held. A relaxation stops, often at its first step in the second functional, once it is predicted to gain under 4 meV more in the first or 8 meV in the second, and that gain is counted. One that runs out of steps may have up to 50 meV left. The size correction (after Kumagai and Oba) uses a static permittivity of 9.3 to 9.5 by axis.", "In our tests on nine oxides of Zn, Cd or main-group metals, DD-RSH-CAM's gap was always wider than the measured one, by 0.7 eV on average. So this gap may be too wide, and levels may lie nearer one edge or both than is given.", "The remaining notes are on the crystal's structure and ground state.", "The gap in r²SCAN is typically 20 to 30% too narrow, by our tests."], "caution": "Some of these results are doubtful; see the notes after them.", "values": {"host_band_gap_eV": 6.4, "stable_charges": [2, 0, -1], "transition_levels": [{"charges": "+2/0", "above_valence_band_eV": 4.17, "below_conduction_band_eV": 2.23}, {"charges": "0/-1", "above_valence_band_eV": 6.26, "below_conduction_band_eV": 0.14}]}, "structure": {"cell": {"a": 4.841, "c": 15.511}, "sites": [["In", "6b", 0, 0, 0], ["B", "6a", 0, 0, 0.25], ["O", "18e", 0.2844, 0, 0.25]], "relaxed_in": "r²SCAN", "starting_structure": "a measured one from the Crystallography Open Database"}, "ground_state": {"method": "r²SCAN", "program": "our DFT code", "energy_above_hull_meV_per_atom": 0, "magnetic_order": "none"}, "notes_on_the_results": {"notes": ["VASP then ran DD-RSH-CAM on five of the defect's structures and on the perfect cell, with the atoms held. Those are the states that were stable in r²SCAN or might become so, and the hybrid hasn't tested any other charge. The valence-band top is the perfect cell's highest level, moved by r²SCAN's step from its k-point to the true top, and the gap of 6.4 eV is DD-RSH-CAM's by our DFT code. DD-RSH-CAM's share of exact exchange falls from 100% at short range to 29% at long range, which is the inverse of the crystal's electronic permittivity, and is half way between at 0.3 Å.", "As the Fermi level rises through the gap, the defect's charge goes from +2 to 0, then −1. (+2/0) lies 4.17 eV above the valence-band top and 2.23 eV below the conduction-band bottom. It takes more than one electron at once (negative U), and there the charge +1 lies 0.20 eV higher. (0/−1) lies 6.26 eV above the valence-band top and 0.14 eV below the conduction-band bottom.", "Counting from the valence-band top, the study from r²SCAN's energies, in HSE06's gap of 4.7 eV, has (+2/0) at 2.77 eV. That puts (+2/0) 1.94 eV below HSE06's conduction-band bottom.", "At a charge of +2, its nearest B (at first 1.38 Å away) moves about 0.55 Å outwards. At a charge of 0, its nearest B (at first 1.38 Å away) moves about 0.1 Å inwards. At a charge of −1, with one unpaired electron and 49% of the atoms' spin on one In, its nearest B (at first 1.38 Å away) moves about 0.1 Å inwards.", "At a charge of −1, DD-RSH-CAM leaves a force of 0.8 eV/Å, net of any in the perfect cell, on an atom, so that state might gain up to some tenths of an eV by relaxing."]}, "run_times": {"this_property": ["Our DFT code, r²SCAN DFPT permittivity and Born charges with their ground state (10 atoms, 108 k-points, further k-points of its own for the field's response): 11 s on 4 vCPUs (Intel Xeon 6975P-C).", "Our DFT code, RPA@r²SCAN dielectric matrix at one q-point with its ground state (10 atoms, 4 k-points, 942 empty bands, 150 eV screening cutoff): 4 s on 16 vCPUs (AMD EPYC).", "Our DFT code, DD-RSH-CAM single point (10 atoms, 4×4×4 k-mesh): 7 s on 16 vCPUs (AMD EPYC).", "Our DFT code, r²SCAN single point (10 atoms, 108 k-points): 4 s on 4 vCPUs (AMD EPYC 9R45).", "Our DFT code, HSE06 single point (10 atoms, 4×4×4 k-mesh): 5 s on 16 vCPUs (AMD EPYC).", "Our DFT code, r²SCAN single point with band energies (10 atoms, 196 k-points, bands at 4 k-points): 6 s on 4 vCPUs (Intel Xeon 6975P-C).", "Our DFT code, r²SCAN DFPT Γ-point phonons, permittivity and Born charges with their ground state (10 atoms, 108 k-points, further k-points of its own for the field's response): 21 s on 4 vCPUs (Intel Xeon 6975P-C).", "pydefect, finite-size charge corrections, 16 runs: 2 to 3 s each on 4 vCPUs, summing to 33 s.", "Its runs, timed or not, include those on the perfect crystal, and the semilocal search for the defect's structures."]}}